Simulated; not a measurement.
{"formula": "CsGdP4O12", "space_group": "P2_1/c", "property": "effective masses", "method": {"name": "r²SCAN without spin–orbit coupling or phonons, as the bare bands' conductivity masses, averaged over each edge's carriers at 300 K", "program": "The DFT code and BoltzTraP2 26.3.1"}, "notes": ["A carrier's mass is the harmonic mean over directions.", "The distance to the next band is the least at one k-point, among the states within 0.1 eV of the edge.", "A density-of-states mass is that of one band with both spins which would hold as many carriers.", "Spin–orbit coupling on its heavy atoms can change the masses markedly.", "The moments are held in their order, which a real crystal may have lost at 300 K. Another order, even of nearly the same energy, can halve or double a heavy mass.", "Values are capped at 50 mₑ. A heavier mass is only rough, and the interpolation's noise can make it far too light.", "Coordinates of k are in the reciprocal axes of the conventional cell.", "The remaining notes are on the crystal's structure and ground state.", "The gap in r²SCAN is typically 20 to 30% too narrow, by our tests.", "r²SCAN can choose the wrong magnetic order, or give one to a crystal that really has none."], "caution": "Some of these results are doubtful; see the notes after them.", "structure": {"cell": {"a": 10.361, "b": 8.957, "c": 12.936, "beta": 123.73}, "sites": [["Cs", "4e", 0.222, 0.0635, 0.0407], ["Gd", "4e", 0.3167, 0.7266, 0.8189], ["P", "4e", 0.0311, 0.0279, 0.2862], ["P", "4e", 0.1994, 0.6071, 0.0266], ["P", "4e", 0.3273, 0.174, 0.3676], ["P", "4e", 0.3876, 0.0926, 0.7422], ["O", "4e", 0.0426, 0.5434, 0.9055], ["O", "4e", 0.0775, 0.583, 0.7263], ["O", "4e", 0.125, 0.5963, 0.2937], ["O", "4e", 0.1599, 0.1581, 0.3478], ["O", "4e", 0.1618, 0.7095, 0.0971], ["O", "4e", 0.2678, 0.0485, 0.5998], ["O", "4e", 0.2797, 0.207, 0.7582], ["O", "4e", 0.2985, 0.665, 0.9856], ["O", "4e", 0.3721, 0.0324, 0.3355], ["O", "4e", 0.4232, 0.5396, 0.3235], ["O", "4e", 0.4305, 0.2454, 0.4909], ["O", "4e", 0.4816, 0.6778, 0.7455]], "relaxed_in": "r²SCAN", "starting_structure": "a measured one from the Crystallography Open Database"}, "values": {"electron_mass_mₑ": "over 50", "electron_masses_by_direction_mₑ": {"at 8° from a": "over 50", "along b": "over 50", "at 8° from the normal to the ab plane": "over 50"}, "electron_density_of_states_mass_mₑ": 43, "effective_density_of_conduction_states_at_300_K_per_cm3": 7.1e+21, "conduction_bottom_at": "Γ", "distance_to_the_next_conduction_band_of_its_spin_eV": 0.0, "distance_to_the_conduction_bottom_of_the_other_spin_eV": 1.08, "hole_mass_mₑ": 27, "hole_masses_by_direction_mₑ": {"along a": 12, "along b": "over 50", "normal to the ab plane": "over 50"}, "hole_density_of_states_mass_mₑ": 13, "effective_density_of_valence_states_at_300_K_per_cm3": 1.2e+21, "valence_top_at": "near k = (0.13, 0, 0.23)", "distance_to_the_next_valence_band_of_its_spin_eV": 0.0, "distance_to_the_valence_top_of_the_other_spin_eV": 0.03}, "ground_state": {"method": "r²SCAN", "program": "dft", "energy_above_hull_meV_per_atom": 0, "magnetic_order": "ferromagnetic", "kind_of_order_is_decided_in_this_method": false}, "notes_on_the_results": {"notes": ["Electrons, whose edge lies at Γ: 1300 mₑ at 8° from a, 1600 along b and 2900 at 8° from the normal to the ab plane, with a harmonic mean of 1700. Their density-of-states mass, that of one band with both spins which would hold as many carriers as all their valleys do, is 43.2 mₑ. Two bands of one spin meet at the edge, to within 5 meV. The other spin's edge lies about 1.08 eV higher.", "Holes, whose edge lies at a point near k = (0.13, 0, 0.23): 11.5 mₑ along a, 64 along b and 95 normal to the ab plane, with a harmonic mean of 26.6. Their density-of-states mass, that of one band with both spins which would hold as many carriers as all their valleys do, is 12.9 mₑ. At the edge's own wavevector, the next band of its spin lies 0.03 eV lower. Among the states within 0.1 eV of the edge, that vertical distance falls to zero. The other spin's edge lies about 0.03 eV lower.", "HSE06 puts the valence top at Γ, so the holes' masses may differ from these.", "HSE06 puts the conduction bottom in the other spin, so the electrons' masses may differ from these.", "The conduction bottom is probably gadolinium's empty 4f level, as it chiefly was in 161 of the 162 similar crystals with such heavy electrons whose edges we analysed. The electrons' masses then depend strongly on where that level falls, and in one repeat a second code's was nearly three times as heavy.", "The interpolation failed our checks on a uniform k-mesh of 60 points, so these masses are from one of 160, with any finer points near the band edges.", "A check of the slopes at some points suggests that the interpolation makes the electrons about 8% too heavy.", "The remaining notes are on the crystal's structure and ground state.", "The magnetic order is undecided, since the lowest states are too close to rank with confidence."], "on_the_method": {"known_error": "We have no test on magnets or on bands as narrow as its electrons' and holes', whose masses depend strongly on the functional, and whose real carriers often hop as small polarons."}}, "run_times": {"this_property": ["r²SCAN single point with band energies, 22 runs (72 atoms, 48 k-points, spin-polarised): from 48 s (bands at 2 k-points) to 10 min (bands at 108 k-points) on 16 vCPUs, summing to 86 min.", "BoltzTraP2, band interpolation and Boltzmann transport, 2 runs (72 atoms, 62 bands): 7 s (83 irreducible k-points) and 12 s (521 irreducible k-points) on 4 vCPUs (AMD EPYC).", "Together these used 23 vCPU-hours."]}}